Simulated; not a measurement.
{"formula": "Sc4Te5Se", "space_group": "C2/m", "property": "phonon spectrum", "method": {"name": "harmonic phonons by finite displacements in r²SCAN+rVV10", "program": "The DFT code for the forces and phonopy 4.13 for the interpolation, with our own scripts for the force constants and sums", "known_error": "In our tests on crystals that r²SCAN makes metals without moments, the entropy at 298 K was typically 2% from the measured one and at worst 13% too low (13 crystals), the highest optical frequency at Γ, without any longitudinal shift, typically 4% and at worst 14% (14), and the zone's boundary wasn't tested."}, "notes": ["The force constants are from frozen waves at 6 distinct wavevectors, on a superlattice that is at least 8 Å across.", "The electrons are smeared by 0.15 eV, which weakens any anomaly that comes from the Fermi surface.", "On a superlattice under 10 Å across the displacements may be off by 5% or more, since it has few of the long waves on which they rest.", "The sums over the modes are given whether or not the crystal survives to each temperature, and leave out anharmonicity, thermal expansion and the electrons' part.", "The k-points can move a metal's low modes far: in our tests a denser mesh raised one by half in one metal, and made a large imaginary one real in another.", "An instability that the Fermi surface causes between the calculated wavevectors could be missed, as could a weak one to a uniform strain.", "The Debye temperature is that of a Debye spectrum with the same mean frequency, and can lie far from the usual one, which rests on the sound waves.", "The dispersion's lines are in the reciprocal axes of the conventional cell, and run from Γ up to the wave that doubles the primitive cell. A point with * is interpolated, which is least sure for the lowest branches, and can make a real mode imaginary. On a superlattice under 10 Å across, a low mode with * can be off by half or more, as one was in our test of HfVGe.", "Wavevectors q are in the reciprocal axes of the conventional cell.", "The values leave out spin–orbit coupling."], "caution": "Some of these results are doubtful; see the notes after them.", "values": {"has_imaginary_modes": false, "highest_frequency_cm-1": 273, "optical_frequencies_at_gamma_cm-1": [55, 56, 58, 63, 64, 74, 93, 95, 101, 120, 120, 120, 130, 131, 144, 146, 164, 167, 169, 174, 186, 188, 199, 219, 232, 249, 273], "frequencies_at_zone_boundary_cm-1": {"q = (1, 0, 1/2)": [26, 43, 51, 54, 65, 66, 71, 74, 86, 92, 99, 99, 107, 108, 108, 121, 122, 141, 146, 161, 162, 173, 186, 187, 192, 199, 230, 238, 253, 270], "q = (1, 0, 0)": [33, 34, 41, 42, 48, 66, 68, 74, 77, 93, 95, 100, 108, 111, 120, 123, 130, 132, 150, 169, 170, 176, 179, 186, 187, 202, 240, 242, 251, 268], "q = (0, 0, 1/2)": [33, 34, 39, 49, 55, 62, 66, 72, 92, 94, 96, 100, 101, 115, 117, 127, 129, 145, 145, 162, 167, 168, 186, 188, 194, 199, 208, 222, 255, 270], "q = (1/2, 1/2, 1/2)": [49, 69, 70, 71, 80, 80, 83, 92, 101, 104, 107, 108, 111, 115, 120, 129, 133, 143, 150, 154, 166, 177, 194, 195, 204, 204, 212, 221, 244, 263], "q = (1/2, 1/2, 0)": [51, 67, 70, 72, 78, 82, 88, 93, 94, 102, 104, 106, 111, 112, 120, 127, 137, 139, 148, 163, 166, 171, 171, 196, 204, 205, 217, 235, 246, 269]}, "dispersion_cm-1": {"(ζ, 0, 0)": {"ζ = 0": [0, 0, 0, 55, 56, 58, 63, 64, 74, 93, 95, 101, 120, 120, 120, 130, 131, 144, 146, 164, 167, 169, 174, 186, 188, 199, 219, 232, 249, 273], "ζ = 1/2*": [19, 20, 37, 51, 52, 59, 65, 66, 77, 93, 95, 100, 115, 119, 120, 123, 130, 138, 148, 168, 169, 173, 176, 186, 188, 200, 229, 237, 251, 270], "ζ = 1": [33, 34, 41, 42, 48, 66, 68, 74, 77, 93, 95, 100, 108, 111, 120, 123, 130, 132, 150, 169, 170, 176, 179, 186, 187, 202, 240, 242, 251, 268]}, "(0, ζ, 0)": {"ζ = 0": [0, 0, 0, 55, 56, 58, 63, 64, 74, 93, 95, 101, 120, 120, 120, 130, 131, 144, 146, 164, 167, 169, 174, 186, 188, 199, 219, 232, 249, 273], "ζ = 1/2*": [51, 67, 68, 74, 77, 82, 87, 93, 94, 101, 103, 108, 108, 113, 120, 127, 134, 144, 148, 163, 168, 168, 173, 195, 204, 205, 216, 234, 248, 268], "ζ = 1": [33, 34, 41, 42, 48, 66, 68, 74, 77, 93, 95, 100, 108, 111, 120, 123, 130, 132, 150, 169, 170, 176, 179, 186, 187, 202, 240, 242, 251, 268]}, "(0, 0, ζ)": {"ζ = 0": [0, 0, 0, 55, 56, 58, 63, 64, 74, 93, 95, 101, 120, 120, 120, 130, 131, 144, 146, 164, 167, 169, 174, 186, 188, 199, 219, 232, 249, 273], "ζ = 1/4*": [20, 22, 34, 47, 57, 62, 64, 70, 76, 93, 96, 103, 109, 118, 119, 128, 139, 139, 145, 165, 166, 169, 180, 186, 188, 199, 220, 224, 252, 271], "ζ = 1/2": [33, 34, 39, 49, 55, 62, 66, 72, 92, 94, 96, 100, 101, 115, 117, 127, 129, 145, 145, 162, 167, 168, 186, 188, 194, 199, 208, 222, 255, 270]}}, "density_of_states": {"bin_width_cm-1": 20, "percent_of_modes": [0, 2, 7, 13, 12, 17, 7, 6, 10, 9, 5, 5, 4, 2]}, "mean_frequency_cm-1": 135, "mean_frequency_by_element_cm-1": {"Sc": 178, "Te": 101, "Se": 129}, "debye_temperature_of_the_mean_frequency_K": 258, "widest_gap_cm-1": 0, "zero_point_energy_meV_per_atom": 25.0, "vibrational_free_energy_meV_per_atom": {"50 K": 24, "100 K": 19, "200 K": -5, "298 K": -41, "600 K": -192, "1000 K": -454}, "vibrational_entropy_J_per_K_mol_atoms": {"50 K": 5.5, "100 K": 15.3, "200 K": 29.7, "298 K": 39.1, "600 K": 56.2, "1000 K": 68.8}, "isochoric_heat_capacity_J_per_K_mol_atoms": {"50 K": 10.0, "100 K": 18.1, "200 K": 22.8, "298 K": 23.9, "600 K": 24.7, "1000 K": 24.8}, "isochoric_specific_heat_at_298_K_J_per_g_K": 0.267, "mean_on_site_force_constant_N_per_m": {"Sc": 93, "Te": 91, "Se": 81}, "rms_displacement_along_one_axis_at_298_K_Å": {"Sc": 0.102, "Te": 0.102, "Se": 0.09}, "rms_displacement_along_one_axis_at_0_K_Å": {"Sc": 0.05, "Te": 0.04, "Se": 0.042}, "rms_displacement_by_axis_at_298_K_Å": {"Sc": {"a": 0.1, "b": 0.098, "c": 0.107}, "Te": {"a": 0.108, "b": 0.097, "c": 0.099}, "Se": {"a": 0.089, "b": 0.088, "c": 0.092}}}, "structure": {"cell": {"a": 17.683, "b": 4.023, "c": 8.208, "beta": 102.94}, "sites": [["Sc", "4i", 0.1662, 0, 0.5882], ["Sc", "4i", 0.4974, 0, 0.2512], ["Te", "2a", 0, 0, 0], ["Te", "4i", 0.335, 0, 0.6698], ["Te", "4i", 0.3349, 0, 0.1662], ["Se", "2c", 0, 0, 0.5]], "relaxed_in": "r²SCAN+rVV10", "starting_structure": "a calculated one from the Alexandria database"}, "ground_state": {"method": "r²SCAN+rVV10", "program": "dft", "energy_above_hull_meV_per_atom": 90, "magnetic_order": "none"}, "notes_on_the_results": {"notes": ["The zone's boundary is listed only where a wave doubles the cell. The softest mode there has 92% of its kinetic energy on Te. Te moves furthest.", "The spectrum has no gap wider than 6 cm⁻¹.", "It's calculated as a metal, without LO–TO splitting, so if the real crystal has a gap, the top of each band of modes may be too low."]}, "run_times": {"this_property": ["r²SCAN+rVV10 single point, 90 runs: from 21 s (10 atoms, 256 k-points) to 1.9 min (20 atoms, 128 k-points) on 16 vCPUs, summing to 82 min.", "phonopy, phonon spectrum and thermal properties from given force constants (10 atoms): 2 s on 4 vCPUs (AMD EPYC).", "phonopy, phonon density of states from given force constants (10 atoms): 2 s on 4 vCPUs (AMD EPYC).", "phonopy, phonon dispersion from given force constants (10 atoms): 1 s on 4 vCPUs (AMD EPYC).", "Together these used 22 vCPU-hours."]}}